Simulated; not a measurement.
{"material": "amorphous Al₅₄Hf₂₅Si₂₁ oxide", "family": "amorphous high-κ oxides", "design": {"base": "Al", "second": "Si", "second_percent": 21, "third": "Hf", "third_percent": 25, "fourth": null, "fourth_percent": 0, "nitrogen": 0}, "nominal_atomic_percent": {"Al": 19.78, "Hf": 9.16, "O": 63.37, "Si": 7.69}, "method": "One cell of this glass, which learned potentials quenched from the melt and DFT then relaxed. One cell's values scatter about the glass's. Springs kept the hot anions from pairing. So fast a quench leaves more disorder than a real glass has, and the composition may really crystallise or unmix. VASP then calculated the cells in r²SCAN+rVV10 at one k-point, without spin. A cell counts as relaxed if no force is over 0.15 eV/Å. A learned potential proposes how the ions follow a strain or a field, and directions in which it slides are pinned. That can leave one cell's modulus a fifth too high. The moduli are Voigt's averages, an upper bound. Neighbours are counted within 1.32 times the cation's usual distance to its three nearest anions, and their means are over the cations. The mean bond length averages each kind of bond's median. The formation energy is from the elements' crystals and molecules, whose runs had their own cutoff and k-meshes, with no correction. The electrons' responses are plain r²SCAN's. The spectrum is of independent electrons on a finer mesh, with the empty bands raised by HSE06's shift. Tauc's line is fitted where α is 30,000 to 200,000 per cm, and no gap is given where it ends well below the cells' lowest transitions. The index is at 633 nm, from ε∞ in a finite field, with that spectrum's dispersion.", "check_against_measurements": {"summary": "Against measurements on dense films and bulk glasses of oxides and oxynitrides, this method's mean error, and its root-mean-square error in a change, were: density 1% low and 5% (45 cases); Young's modulus 18% low and 21% (29 cases); index 1% high and 3% (34 cases); dielectric constant κ 3% low and 37% (76 cases); Tauc gap 13% low and 23% (31 cases, and 1 with no value). Over amorphous materials of all sorts, they were 1% high and 2% for 50 bond lengths, and 1% high and 13% for 53 coordination numbers. No formation energy or thermal conductivity was compared.", "properties": {"density": {"bar": "met", "least_change_taken_as_resolved": "12%"}, "Young's modulus": {"bar": "missed, with an error in a change of 21% (23% among films), against a bar of 11% and 64% for predicting no change", "least_change_taken_as_resolved": "26%"}, "refractive index": {"bar": "missed, with an error in a change of 4.1% among films, against a bar of 3.5% and 19% for predicting no change", "least_change_taken_as_resolved": "7%"}, "dielectric constant κ": {"bar": "missed, with an error in a change of 37% (45% among films), against a bar of 15% and 90% for predicting no change", "least_change_taken_as_resolved": "57%"}, "Tauc gap": {"bar": "missed, with an error in a change of 23%, against a bar of 9% and 39% for predicting no change", "least_change_taken_as_resolved": "26%"}, "mean bond length": {"bar": "missed, with an error in a change of 2.7% among films, against a bar of 2% and 22% for predicting no change", "least_change_taken_as_resolved": "4%"}, "mean coordination number": {"bar": "missed, with an error in a change of 13% (15% among films), against a bar of 10% and 69% for predicting no change", "least_change_taken_as_resolved": "17%"}}}, "atoms_in_the_cell": {"Al": 20, "Hf": 9, "O": 64, "Si": 8}, "density_g_per_cm3": 4.819, "youngs_modulus_gpa": 155.383, "mean_coordination": 5.0, "mean_bond_length_angstrom": 1.885, "formation_energy_ev_per_atom": -3.278, "static_dielectric_constant": 9.504, "refractive_index": 1.759, "tauc_gap_ev": 5.988, "bulk_modulus_gpa": 121.288, "shear_modulus_gpa": 60.391, "electronic_dielectric_constant": 3.038, "hse06_gap_between_levels_at_gamma_ev": 5.387, "failures": [], "structure_from_the_learned_potential": {"cubic_cell_side_angstrom": 10.541, "positions_angstrom": {"Al": [[4.252, 3.426, 5.096], [5.473, 8.924, 4.917], [1.762, 3.235, 9.708], [3.701, 0.686, 5.959], [6.361, 4.278, 10.344], [2.426, 5.427, 3.383], [7.887, 6.357, 2.889], [1.66, 2.292, 7.084], [8.749, 1.252, 2.9], [1.512, 5.924, 0.418], [5.874, 7.798, 9.389], [4.735, 6.817, 1.605], [5.331, 5.881, 4.271], [6.672, 3.523, 2.531], [0.817, 9.613, 2.57], [4.143, 6.499, 6.767], [4.032, 5.573, 9.777], [3.065, 0.941, 0.207], [8.204, 6.312, 5.701], [7.131, 3.491, 5.125]], "Hf": [[3.702, 0.005, 3.024], [1.771, 2.217, 3.528], [9.531, 7.567, 10.447], [9.901, 4.239, 1.806], [0.696, 7.231, 7.554], [8.871, 9.51, 4.924], [6.88, 9.036, 1.846], [2.079, 8.846, 10.433], [4.902, 2.526, 8.073]], "O": [[7.401, 5.945, 7.164], [2.542, 9.316, 1.949], [5.189, 7.337, 5.52], [5.442, 3.99, 3.701], [8.108, 10.119, 3.191], [1.05, 7.159, 9.652], [7.811, 4.774, 1.956], [6.119, 9.045, 8.272], [9.038, 2.383, 1.512], [6.268, 2.85, 0.94], [1.556, 6.633, 4.242], [1.507, 9.027, 8.283], [8.007, 7.724, 4.62], [10.174, 5.686, 0.463], [9.598, 6.347, 8.483], [1.448, 5.016, 1.986], [5.272, 5.463, 0.566], [0.02, 9.055, 6.322], [0.911, 3.213, 8.253], [3.937, 9.749, 5.069], [9.4, 1.037, 4.705], [2.405, 6.596, 7.029], [2.106, 0.509, 6.774], [0.61, 2.915, 0.524], [3.94, 6.196, 3.074], [5.839, 2.993, 6.202], [8.318, 7.656, 1.596], [5.1, 0.598, 7.091], [0.836, 2.45, 5.591], [3.514, 9.984, 9.916], [4.645, 6.754, 8.549], [2.667, 1.675, 1.891], [1.713, 0.194, 3.831], [9.641, 5.971, 3.272], [3.808, 1.665, 4.423], [2.713, 3.88, 4.153], [5.938, 1.488, 9.412], [4.731, 0.746, 1.235], [5.09, 4.217, 9.051], [5.459, 9.418, 3.208], [7.802, 4.456, 9.414], [10.003, 6.569, 5.774], [6.85, 9.744, 5.799], [2.451, 4.817, 9.931], [7.464, 6.999, 9.607], [10.384, 3.148, 3.57], [3.227, 2.22, 9.51], [7.267, 5.289, 4.606], [7.48, 2.421, 3.634], [4.415, 5.109, 5.722], [7.187, 0.183, 0.838], [6.184, 6.894, 2.84], [9.275, 9.158, 9.189], [5.529, 8.156, 0.567], [10.394, 8.551, 3.78], [10.373, 0.618, 7.754], [8.768, 3.415, 5.824], [0.306, 8.603, 1.082], [3.135, 6.954, 0.516], [9.291, 1.135, 9.994], [10.357, 0.56, 2.11], [3.377, 2.596, 6.682], [7.844, 0.442, 7.793], [1.231, 0.502, 0.014]], "Si": [[6.465, 10.255, 7.344], [0.02, 6.937, 4.226], [8.064, 5.823, 8.608], [6.052, 1.246, 0.441], [0.9, 10.077, 7.242], [9.871, 2.575, 5.067], [9.142, 0.163, 8.75], [10.407, 1.394, 0.617]]}}, "structure_relaxed_by_dft": {"cubic_cell_side_angstrom": 10.537, "positions_angstrom": {"Al": [[4.245, 3.426, 5.089], [5.464, 8.916, 4.919], [1.758, 3.231, 9.709], [3.701, 0.69, 5.956], [6.346, 4.268, 10.336], [2.424, 5.427, 3.383], [7.89, 6.367, 2.898], [1.655, 2.29, 7.084], [8.743, 1.253, 2.902], [1.508, 5.924, 0.418], [5.866, 7.801, 9.392], [4.737, 6.815, 1.607], [5.33, 5.879, 4.268], [6.666, 3.522, 2.524], [0.821, 9.604, 2.571], [4.151, 6.491, 6.771], [4.023, 5.576, 9.781], [3.07, 0.939, 0.207], [8.184, 6.325, 5.695], [7.122, 3.494, 5.121]], "Hf": [[3.703, 10.535, 3.024], [1.768, 2.211, 3.519], [9.521, 7.567, 10.449], [9.89, 4.246, 1.803], [0.692, 7.222, 7.55], [8.861, 9.512, 4.925], [6.88, 9.026, 1.86], [2.073, 8.845, 10.421], [4.896, 2.527, 8.057]], "O": [[7.39, 5.958, 7.162], [2.543, 9.31, 1.947], [5.196, 7.328, 5.524], [5.439, 3.987, 3.7], [8.099, 10.12, 3.192], [1.052, 7.153, 9.647], [7.81, 4.774, 1.967], [6.133, 9.053, 8.288], [9.035, 2.377, 1.51], [6.266, 2.841, 0.938], [1.555, 6.629, 4.249], [1.506, 9.018, 8.27], [8.006, 7.715, 4.574], [10.17, 5.69, 0.46], [9.59, 6.349, 8.488], [1.442, 5.021, 1.989], [5.268, 5.452, 0.573], [0.005, 9.063, 6.313], [0.912, 3.226, 8.25], [3.933, 9.746, 5.069], [9.398, 1.033, 4.705], [2.41, 6.592, 7.039], [2.115, 0.511, 6.774], [0.616, 2.913, 0.535], [3.937, 6.202, 3.079], [5.831, 2.99, 6.193], [8.318, 7.649, 1.601], [5.105, 0.601, 7.082], [0.838, 2.445, 5.588], [3.522, 9.976, 9.914], [4.646, 6.754, 8.551], [2.675, 1.657, 1.885], [1.716, 0.191, 3.831], [9.642, 5.962, 3.273], [3.801, 1.664, 4.417], [2.713, 3.877, 4.141], [5.938, 1.487, 9.395], [4.737, 0.737, 1.236], [5.078, 4.217, 9.042], [5.459, 9.406, 3.212], [7.792, 4.445, 9.406], [9.984, 6.583, 5.776], [6.849, 9.721, 5.799], [2.452, 4.807, 9.938], [7.457, 6.994, 9.609], [10.373, 3.15, 3.567], [3.218, 2.211, 9.491], [7.256, 5.29, 4.605], [7.471, 2.418, 3.631], [4.407, 5.105, 5.718], [7.188, 0.164, 0.821], [6.182, 6.893, 2.836], [9.282, 9.149, 9.159], [5.528, 8.154, 0.572], [10.388, 8.552, 3.777], [10.387, 0.631, 7.751], [8.76, 3.421, 5.818], [0.307, 8.598, 1.083], [3.14, 6.946, 0.516], [9.289, 1.13, 9.991], [10.35, 0.553, 2.115], [3.369, 2.595, 6.67], [7.852, 0.45, 7.774], [1.232, 0.495, 0.018]], "Si": [[6.467, 10.254, 7.343], [0.018, 6.943, 4.226], [8.057, 5.817, 8.607], [6.056, 1.238, 0.432], [0.906, 10.073, 7.23], [9.868, 2.579, 5.068], [9.147, 0.168, 8.737], [10.398, 1.392, 0.626]]}}, "run_times": ["melt and quench on the learned potential PET-MAD-S 1.6 (with VASP's single points, to correct its pressure), 6 runs (101 atoms): 3,463 to 6,765 s each on 4 vCPUs (AMD EPYC, Intel Xeon).", "r²SCAN+rVV10 relaxation in VASP, 6 runs (101 atoms): 186 to 276 s each on 16 vCPUs (AMD EPYC, Intel Xeon).", "r²SCAN response to a field in VASP, 4 runs (101 atoms): 1,013 to 1,262 s each on 16 vCPUs (AMD EPYC).", "r²SCAN+rVV10 force constants in VASP, 4 runs (101 atoms): 385 to 660 s each on 16 vCPUs (AMD EPYC, Intel Xeon).", "r²SCAN+rVV10 elastic constants in VASP, 6 runs (101 atoms): 467 to 1,251 s each on 16 vCPUs (AMD EPYC, Intel Xeon).", "HSE06 levels in VASP, 4 runs (101 atoms): 160 to 242 s each on 16 vCPUs (AMD EPYC).", "r²SCAN optical spectrum in VASP, 4 runs (101 atoms): 372 to 885 s each on 16 vCPUs (AMD EPYC, Intel Xeon)."]}